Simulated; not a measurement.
{"formula": "Mg2AgZn", "space_group": "Pmmm", "property": "orbital make-up of the electronic states", "method": {"name": "r²SCAN, with Löwdin's projections of the states", "program": "our DFT code", "known_error": "In our tests on 61 crystals, our DFT code and VASP agreed within 0.05 eV on a centre and 1 point on a share nine times in ten, but another choice of orbitals often changes a share by 10 to 60% of itself, and typically moves a centre by 0.1 eV, or by 0.3 for an early metal's d and 0.7 for a metal's p."}, "notes": ["Our DFT code projects the states on free atoms' orbitals, made orthogonal by Löwdin's method, and our own script averages over energy, so counts and shares are approximate.", "A shell's centre is the mean energy of the middle 80% of its filled states, over all its element's atoms, and its marks are the means around their 10% and 90% points. Its count includes its share of the bonds, so a formally empty shell has one too.", "In our tests against measurement (in arXiv:1505.05245 and arXiv:2007.11150), r²SCAN put the d states of Zn and Cd 1.6 to 3.2 eV too high.", "Energies are from the Fermi level, and states are counted down to −12 eV, or −17 for Zn 3d. A shell may have gaps between its marks, so its centre is a mean and needn't be a level. Weight in a distant band can pull a mark far out, and the centre too.", "Densities of states are of both spins, and are converged to about 5%, except beside narrow peaks and in dips. Those at the Fermi level are averaged over about 0.1 eV, so beside a steep edge they take in its tail."], "caution": "Some of these results are doubtful; see the notes after them.", "structure": {"cell": {"a": 3.263, "b": 3.294, "c": 6.577}, "sites": [["Mg", "2q", 0, 0, 0.2521], ["Ag", "1f", 0.5, 0.5, 0], ["Zn", "1h", 0.5, 0.5, 0.5]], "relaxed_in": "r²SCAN", "starting_structure": "a calculated one from the Alexandria database"}, "values": {"filled_shells": {"Ag 4d": {"electrons_per_atom": 9.9, "centre_eV": -5.52, "lower_mark_eV": -6.1, "upper_mark_eV": -4.8}, "Zn 3d": {"electrons_per_atom": 10.0, "centre_eV": -7.72, "lower_mark_eV": -7.9, "upper_mark_eV": -7.6}}, "states_at_the_fermi_level_per_eV_per_atom": 0.27, "mean_states_per_eV_per_atom_in_ranges_from_the_fermi_level": {"−1.5 to 0 eV": 0.29, "−0.3 to 0 eV": 0.27, "0 to 0.3 eV": 0.28, "0 to 1.5 eV": 0.27}, "shares_at_the_fermi_level_percent": {"Ag 4d": 2, "the rest": 97}, "states_at_the_fermi_level_per_eV_per_atom_of_its_element": {"Ag 4d": 0.024, "Zn 3d": 0.004}}, "ground_state": {"method": "r²SCAN", "program": "our DFT code", "energy_above_hull_meV_per_atom": 31, "magnetic_order": "none"}, "notes_on_the_results": {"notes": ["Within 1.5 eV of the Fermi level the density of states, per eV and atom and averaged over about 0.1 eV, is highest (0.33) at the lower end of that range. Within 1.5 eV of the Fermi level it is lowest (0.23) at +0.60 eV.", "The rest of the states lies in shells that aren't named, such as most elements' outer s, or in no orbital, as between the atoms. At the Fermi level it is so large that the named shells are a poor description. Most metals' empty p shells aren't projected on, so their neighbours' counts and shares take in part of that weight.", "The remaining notes are on the crystal's structure and ground state.", "The crystal's structure is within 0.1 Å of space group P4/mmm."]}, "run_times": {"this_property": ["Our DFT code, r²SCAN single point with density of states (4 atoms, 726 k-points, 4,000-point k-mesh for the density of states): 29 s on 4 vCPUs (AMD EPYC)."]}}